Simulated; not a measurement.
{"formula": "Cs8Au3I4", "space_group": "C2/m", "property": "effective masses", "method": {"name": "r²SCAN+rVV10 without spin–orbit coupling or phonons, as the bare bands' conductivity masses, averaged over each edge's carriers at 300 K", "program": "The DFT code and BoltzTraP2 26.3.1", "known_error": "We have no test on magnets or on bands as narrow as its holes', whose masses depend strongly on the functional, and whose real carriers often hop as small polarons."}, "notes": ["A carrier's mass is the harmonic mean over directions.", "The distance to the next band is the least at one k-point, among the states within 0.1 eV of the edge.", "Spin–orbit coupling on its heavy atoms can change the masses markedly.", "The moments are held in their order, which a real crystal may have lost at 300 K. Another order, even of nearly the same energy, can halve or double a heavy mass.", "The remaining notes are on the crystal's structure and ground state.", "r²SCAN+rVV10 can choose the wrong magnetic order, or give one to a crystal that really has none."], "caution": "The crystal's structure or ground state is in some doubt; see the notes after the results.", "values": {"electron_mass_mₑ": 1.2, "electron_masses_by_direction_mₑ": {"along b": 0.61, "at 7° from c": 1.7, "at 7° from the normal to the bc plane": 3.3}, "electron_density_of_states_mass_mₑ": 1.4, "effective_density_of_conduction_states_at_300_K_per_cm3": 4.3e+19, "distance_to_the_next_conduction_band_of_its_spin_eV": 0.07, "hole_mass_mₑ": 3.9, "hole_masses_by_direction_mₑ": {"along b": 2.6, "at 10° from a": 4.6, "at 10° from the normal to the ab plane": 6.2}, "hole_density_of_states_mass_mₑ": 4.9, "effective_density_of_valence_states_at_300_K_per_cm3": 2.7e+20, "distance_to_the_next_valence_band_of_its_spin_eV": 2.73}, "structure": {"cell": {"a": 14.95, "b": 14.935, "c": 10.498, "beta": 134.66}, "sites": [["Cs", "4g", 0, 0.243, 0], ["Cs", "4h", 0, 0.2459, 0.5], ["Cs", "4i", 0.2414, 0, 0.489], ["Cs", "4i", 0.2391, 0, 0.991], ["Au", "2a", 0, 0, 0], ["Au", "4f", 0.25, 0.25, 0.5], ["I", "2b", 0, 0.5, 0], ["I", "2d", 0, 0.5, 0.5], ["I", "4e", 0.25, 0.25, 0]], "relaxed_in": "r²SCAN+rVV10", "starting_structure": "a calculated one from the Alexandria database"}, "ground_state": {"method": "r²SCAN+rVV10", "program": "dft", "energy_above_hull_meV_per_atom": 91, "magnetic_order": "antiferromagnetic"}, "notes_on_the_results": {"notes": ["The magnetic cell is twice as large as the crystal's primitive cell. That folds the bands, so the next band can be the same one, brought from another wavevector.", "The remaining notes are on the crystal's structure and ground state.", "Each spin is spread over several atoms or lies between them. The spin density's absolute value adds up to 0.94 μB per formula unit, and the moments within atomic spheres, without their signs, to 0.10. The state that counts as parallel spins has a net moment of 1.00 μB per formula unit.", "The ground state's band edges weren't searched for again with spin–orbit coupling, so its gap with that may be too wide."]}, "run_times": {"this_property": ["r²SCAN+rVV10 single point with band energies, 5 runs (30 atoms, 30 k-points, spin-polarised): from 1.7 min (bands at 14 k-points) to 15 min (bands at 320 k-points) on 16 vCPUs (Intel Xeon), summing to 42 min.", "BoltzTraP2, band interpolation and Boltzmann transport (30 atoms, 14 bands, 333 irreducible k-points): 5 s on 4 vCPUs (Intel Xeon).", "Together these used 11 vCPU-hours."]}}